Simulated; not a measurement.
{"formula": "SrMg2O3", "space_group": "Immm", "property": "band gap under pressure", "method": {"name": "r²SCAN, from cells of slightly less and more volume with the shape and atoms relaxed, at 0 K", "program": "dft", "known_error": "In our tests of r²SCAN on nine mostly stiff crystals without moments, the gap's dE/d ln V was on average 1.0 eV from the measured one and its dE/dP 7 meV per GPa, though a soft crystal's error per GPa can be many times that."}, "notes": ["The remaining notes are on the crystal's structure and ground state.", "The gap in r²SCAN is typically 20 to 30% too narrow, by our tests."], "structure": {"cell": {"a": 3.354, "b": 4.139, "c": 10.55}, "sites": [["Sr", "2a", 0, 0, 0], ["Mg", "4i", 0, 0, 0.3104], ["O", "2c", 0.5, 0.5, 0], ["O", "4j", 0.5, 0, 0.2014]], "relaxed_in": "r²SCAN", "starting_structure": "a calculated one from the Open Quantum Materials Database"}, "values": {"gap_slope_with_pressure_meV_per_GPa": 41.1, "gap_slope_with_log_volume_eV": -5.02, "least_direct_gap_slope_with_log_volume_eV": -5.02, "hydrostatic_bulk_modulus_GPa": 122}, "ground_state": {"method": "r²SCAN", "program": "dft", "energy_above_hull_meV_per_atom": 70, "band_gap_eV": 4.09, "magnetic_order": "none"}, "notes_on_the_results": {"notes": ["With 2% less and more volume (steps of 0.02 in ln V), and the shape and atoms relaxed, the pressure changes by +2.55 and −2.34 GPa, which is a bulk modulus of 122 GPa. Each 1% of volume changes a by 0.43%, b by 0.27% and c by 0.31%.", "The r²SCAN gap changes by +99 meV when squeezed and by −102 meV when stretched, so dE/d ln V is −5.02 eV and dE/dP is 41.1 meV per GPa.", "The gap stays direct, so the least direct gap has nearly the same slope.", "The remaining notes are on the crystal's structure and ground state.", "The crystal's relaxation began in space group Pmmn with 12 atoms in the primitive cell, and ended within 0.03 Å of the higher symmetry of space group Immm."]}, "run_times": {"this_property": ["r²SCAN relaxation in a fixed cell, 6 runs (6 atoms, 540 k-points): from 8 s (1 step) to 15 s (4 steps) on 4 vCPUs (AMD EPYC), summing to 65 s.", "r²SCAN single point with band energies, 3 runs (6 atoms, 144 k-points, bands at 62 k-points): 5 to 6 s each on 4 vCPUs (AMD EPYC), summing to 17 s.", "Together these used 5.5 vCPU-minutes."]}}